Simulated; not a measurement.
{"formula": "Sr3Zn3Bi", "space_group": "P6_3/m", "property": "Bader charges", "method": {"name": "r²SCAN, with Bader's analysis of the density", "program": "our DFT code", "known_error": "In our tests on over 100 crystals, our DFT code's and VASP's mean charges of an element differed by 0.01 e in the median, and by about 0.3 e at most, in perchlorates, where our DFT code's match a calculation with all the electrons."}, "notes": ["A Bader charge is not an oxidation state: in a salt it's usually smaller, and in an alloy it also counts how the atoms share the space.", "Our own script averages the atoms' charges, and gives any maximum of the density on a bond between two like atoms of a non-metal or metalloid to those atoms.", "Electrons between the atoms, as in an electride, count as an atom's unless the density has a maximum there.", "The values leave out spin–orbit coupling."], "values": {"mean_charges_e": {"Sr": 1.33, "Zn": -0.63, "Bi": -2.1}, "mean_basin_volumes_Å3": {"Sr": 24.0, "Zn": 26.1, "Bi": 66.0}}, "structure": {"cell": {"a": 10.463, "c": 4.561}, "sites": [["Sr", "6h", 0.4094, 0.1076, 0.25], ["Zn", "6h", 0.0341, 0.8752, 0.25], ["Bi", "2c", "1/3", "2/3", 0.25]], "relaxed_in": "r²SCAN", "starting_structure": "a calculated one from the Alexandria database"}, "ground_state": {"method": "r²SCAN", "program": "our DFT code", "energy_above_hull_meV_per_atom": 79, "magnetic_order": "none"}, "run_times": {"this_property": ["Our DFT code, r²SCAN single point with Bader charges (14 atoms, 275 k-points): 13 s on 16 vCPUs (Intel Xeon)."]}}